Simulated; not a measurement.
{"formula": "Ca8B3N8", "space_group": "C2/m", "property": "Bader charges", "method": {"name": "r²SCAN, with Bader's analysis of the density", "program": "our DFT code", "known_error": "In our tests on over 100 crystals, our DFT code's and VASP's mean charges of an element differed by 0.01 e in the median, and by about 0.3 e at most, in perchlorates, where our DFT code's match a calculation with all the electrons."}, "notes": ["Sites are numbered by element in the order of the structure's list, and are given only where an element's atoms differ by 0.05 e or more.", "A Bader charge is not an oxidation state: in a salt it's usually smaller, and in an alloy it also counts how the atoms share the space.", "Our own script averages the atoms' charges, and gives any maximum of the density on a bond between two like atoms of a non-metal or metalloid to those atoms.", "Electrons between the atoms, as in an electride, count as an atom's unless the density has a maximum there.", "The remaining notes are on the crystal's structure and ground state.", "r²SCAN can give a metal moments that are too large, or that the real one lacks, and can choose the wrong order."], "caution": "The crystal's structure or ground state is in some doubt; see the notes after the results.", "structure": {"cell": {"a": 17.008, "b": 4.892, "c": 6.853, "beta": 106.93}, "sites": [["Ca", "4i", 0.1035, 0, 0.4407], ["Ca", "4i", 0.1749, 0, 0.9818], ["Ca", "4i", 0.3016, 0, 0.6894], ["Ca", "4i", 0.4661, 0, 0.2397], ["B", "2a", 0, 0, 0], ["B", "4i", 0.3119, 0, 0.2974], ["N", "4i", 0.0204, 0, 0.822], ["N", "4i", 0.2267, 0, 0.3327], ["N", "4i", 0.3202, 0, 0.0863], ["N", "4i", 0.3892, 0, 0.4825]], "relaxed_in": "r²SCAN", "starting_structure": "a calculated one from the Alexandria database"}, "values": {"mean_charges_e": {"Ca": 1.4, "B": 2.06, "N": -2.18}, "charges_of_unlike_sites_e": {"Ca1": 1.45, "Ca2": 1.43, "Ca3": 1.41, "Ca4": 1.32, "B1": 2.01, "B2": 2.09, "N1": -2.29, "N2": -2.11, "N3": -2.16, "N4": -2.15}, "mean_basin_volumes_Å3": {"Ca": 13.8, "B": 3.6, "N": 18.9}}, "ground_state": {"method": "r²SCAN", "program": "our DFT code", "energy_above_hull_meV_per_atom": 81, "magnetic_order": "ferromagnetic", "kind_of_order_is_decided_in_this_method": false}, "notes_on_the_results": {"notes": ["The remaining notes are on the crystal's structure and ground state.", "The magnetic order is undecided, since no order with opposed spins was tried.", "The ground state's bands, in r²SCAN, touch or overlap only slightly, and that functional can close a real gap."]}, "run_times": {"this_property": ["Our DFT code, r²SCAN single point with Bader charges (19 atoms, 360 k-points, spin-polarised): 52 s on 16 vCPUs (AMD EPYC)."]}}